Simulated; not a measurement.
{"formula": "C10H12CuN4O4", "space_group": "P2_1/c", "property": "surface energy and band edges", "of": {"face": "(0 1 0)", "termination": "H, with C at 0.98 Å, H at 1.34 Å, C at 1.63 Å, H at 1.78 Å, C at 1.88 Å and N at 2.83 Å beneath it as cut"}, "method": {"name": "r²SCAN+rVV10 on a slab, with HSE06 for the band edges that are marked so", "program": "dft", "known_error": "Magnets with a gap are untested, and on ten faces of other crystals ionisation energies were on average 0.8 eV too low in r²SCAN and 0.4 eV off in HSE06, and up to 1.7 and 1.1 too low."}, "notes": ["The slab was started in the crystal's magnetic order, and no other was tried at the face.", "Layers, chains or molecules can stay where the learned potential left them, with forces under the limit, so the outer atoms' moves are unsure.", "The moments are sizes, for each element's outermost atoms, however deep those lie. Each is within a sphere whose radius is about 0.4 of its atom's shortest bond, so a change in that bond at the face changes the value by that alone.", "The cut isn't flat, but goes round some atoms.", "The cut breaks no bond between nearest neighbours.", "The slab's atoms weren't shaken in DFT, so any distortion that orders the orbitals at the face may have been missed. In our tests with a U on six faces whose ions have a choice of orbitals, shaking lowered two surface energies, by 12 and 23%.", "The slab is bare and stoichiometric. A learned potential (PET-OMat) chose its cut and starting positions, from which r²SCAN+rVV10 relaxed it, with its middle held. A reconstruction may have been missed.", "The remaining notes are on the crystal's structure and ground state.", "r²SCAN binds monovalent Cu in oxides too weakly against divalent Cu and the metal, by about 0.1 eV for each Cu atom in our test against measurement. So it makes Cu₂O unstable against CuO and Cu, though the real one is stable.", "Without a U, the gap in r²SCAN+rVV10 of a compound with moments on an open d shell can be several times too narrow.", "r²SCAN+rVV10 can choose the wrong magnetic order, or give one to a crystal that really has none."], "structure": {"cell": {"a": 4.716, "b": 13.313, "c": 9.261, "beta": 97.61}, "sites": [["Cu", "2a", 0, 0, 0], ["C", "4e", 0.025, 0.0086, 0.2925], ["C", "4e", 0.0757, 0.5308, 0.0624], ["C", "4e", 0.2541, 0.202, 0.0792], ["C", "4e", 0.4358, 0.7205, 0.5768], ["C", "4e", 0.4509, 0.2302, 0.534], ["O", "4e", 0.1322, 0.5451, 0.3191], ["O", "4e", 0.2443, 0.542, 0.7851], ["N", "4e", 0.2472, 0.1176, 0.0007], ["N", "4e", 0.4369, 0.1305, 0.9059], ["H", "4e", 0.0401, 0.611, 0.0408], ["H", "4e", 0.1151, 0.2092, 0.1622], ["H", "4e", 0.3073, 0.5201, 0.0747], ["H", "4e", 0.2771, 0.7422, 0.6446], ["H", "4e", 0.4886, 0.0739, 0.8394], ["H", "4e", 0.5093, 0.1568, 0.5773]], "relaxed_in": "r²SCAN+rVV10", "starting_structure": "a measured one from the Crystallography Open Database", "slab": {"atoms": 248, "thickness_A": 26.6, "surface_cell": {"a": 9.43, "b": 9.82, "gamma": 69.2}}}, "values": {"surface_energy_J_per_m2": 0.14, "ionisation_energy_eV": 4.7, "electron_affinity_eV": 2.82, "ionisation_energy_hse06_eV": 5.88, "electron_affinity_hse06_eV": 1.67, "gap_at_face_eV": 1.89, "tensile_surface_stress_averaged_over_directions_N_per_m": 0.0, "outer_atoms_move_out_from_slab_middle_A": {"H": -0.06}, "moment_within_spheres_of_topmost_atoms_μB": {"Cu": 0.65}, "their_moment_within_spheres_in_the_crystal_μB": {"Cu": 0.65}}, "ground_state": {"method": "r²SCAN+rVV10", "program": "dft", "energy_above_hull_meV_per_atom": 228, "magnetic_order": "antiferromagnetic"}, "notes_on_the_results": {"notes": ["The remaining notes are on the crystal's structure and ground state.", "Its volume ends 6% smaller than in the measured structure from which it began. The calculation leaves out thermal and zero-point expansion."]}, "run_times": {"this_property": ["The learned potential PET-OMat, first guess at the structure, which DFT may not use (124 atoms): 31 s on 4 vCPUs (AMD EPYC).", "The learned potential PET-OMat, screening and relaxations of candidate slabs, 2 runs: 12 s (at most 96 atoms) and 7.3 min (at most 200 atoms, 1 face) on 16 vCPUs.", "r²SCAN+rVV10 relaxation in a fixed cell, 2 runs (4 k-points, spin-polarised, cell with vacuum): 59 s (124 atoms, 7 steps) and 6.1 min (248 atoms, 8 steps) on 16 vCPUs.", "r²SCAN+rVV10 single point, 4 runs (spin-polarised): from 60 s (124 atoms, 4 k-points, cell with vacuum) to 4.4 min (248 atoms, 9 k-points, cell with vacuum) on 16 vCPUs (Intel Xeon), summing to 9.7 min.", "r²SCAN+rVV10 single point with band energies, 2 runs (spin-polarised): 61 s (124 atoms, 8 k-points, bands at 1 k-point) and 5.2 min (248 atoms, 9 k-points, bands at 14 k-points, cell with vacuum) on 16 vCPUs.", "HSE06 single point with band energies (124 atoms, 4 k-points, bands at 1 k-point, spin-polarised): 2.1 min on 32 vCPUs (Intel Xeon).", "HSE06 single point (124 atoms, 4 k-points, spin-polarised, cell with vacuum): 8.8 min on 16 vCPUs (Intel Xeon).", "Together these used 12 vCPU-hours."]}}